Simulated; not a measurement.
{"material": "amorphous Si₅₂Y₃₇Al₁₁ oxide", "nominal_atomic_percent": {"Al": 3.99, "O": 63.77, "Si": 18.84, "Y": 13.41}, "how_its_cells_were_made": "The learned potential PET-MAD-S 1.6 cooled 6 melts of about 101 atoms (starting temperature 3800 to 4400 K) at 84 to 97 K/ps, with its pressure corrected to DFT's, to 45% of their starting temperature, and then to 300 K in a few ps. VASP, in r²SCAN+rVV10 without spin, then relaxed each glass's atoms and volume at 0 K. Springs kept the hot anions from pairing. So fast a quench leaves more disorder than a real glass has, and the composition may really crystallise or unmix.", "cell": "Number 5 of 6. One cell's values scatter about the glass's.", "atoms_in_the_cell": {"Al": 4, "O": 65, "Si": 19, "Y": 14}, "structure": {"method": "A learned potential's quench, last relaxed in r²SCAN+rVV10 by our DFT code.", "cubic_cell_side_angstrom": 10.945, "positions_angstrom": {"Al": [[7.85, 1.96, 5.98], [10.59, 6.4, 7.97], [3.32, 5.1, 2.74], [6.56, 6.65, 7.13]], "O": [[6.25, 9.65, 5.63], [0.1, 0.04, 4.45], [5.38, 8.88, 1.17], [6.55, 5.84, 5.55], [5.9, 5.37, 8.12], [10.44, 4.82, 1.38], [1.94, 6.17, 2.96], [2.61, 0.03, 9.39], [8.53, 0.75, 4.89], [8.75, 6.88, 4.34], [2.65, 2.45, 8.4], [3.0, 3.41, 3.07], [4.52, 5.42, 3.99], [10.83, 8.06, 7.48], [6.62, 10.18, 3.16], [5.27, 7.83, 7.2], [7.03, 3.01, 4.84], [5.94, 3.72, 10.24], [9.82, 0.17, 7.08], [3.77, 1.65, 5.9], [1.44, 10.18, 6.88], [1.7, 6.39, 0.23], [7.84, 0.96, 9.61], [5.32, 1.67, 3.27], [9.07, 3.53, 3.13], [2.51, 8.05, 8.16], [9.66, 5.21, 7.07], [4.02, 5.32, 1.19], [0.61, 9.63, 9.3], [7.41, 5.87, 10.28], [4.26, 10.31, 7.28], [2.23, 0.81, 2.77], [3.36, 4.08, 6.39], [9.43, 9.07, 2.8], [1.96, 3.32, 0.58], [7.88, 2.61, 0.94], [8.09, 3.92, 8.71], [0.54, 2.55, 2.5], [3.67, 1.76, 1.04], [2.97, 9.53, 0.44], [6.77, 1.68, 7.26], [9.95, 6.43, 9.68], [1.34, 1.97, 6.31], [8.89, 0.27, 1.13], [0.2, 7.61, 3.93], [1.07, 5.52, 8.32], [8.04, 7.37, 7.62], [6.44, 0.43, 0.84], [0.88, 0.64, 0.11], [5.81, 7.76, 3.81], [3.2, 4.95, 9.65], [4.85, 9.52, 9.62], [6.77, 10.13, 8.02], [1.74, 6.34, 5.72], [5.11, 1.03, 9.13], [0.61, 9.25, 0.92], [9.38, 9.21, 5.44], [4.13, 7.23, 10.4], [9.17, 2.95, 6.44], [10.55, 3.08, 8.77], [6.93, 5.37, 3.05], [4.12, 9.88, 4.04], [8.27, 8.59, 10.12], [8.82, 6.99, 1.05], [0.02, 4.9, 4.05]], "Si": [[7.77, 1.15, 0.29], [4.34, 8.72, 10.92], [6.76, 4.67, 9.28], [5.64, 9.35, 4.16], [9.43, 3.76, 7.81], [1.05, 6.22, 4.33], [8.6, 7.02, 10.37], [2.76, 2.64, 6.78], [3.26, 5.98, 10.89], [2.32, 2.35, 1.93], [1.24, 8.93, 7.89], [4.07, 10.69, 8.85], [5.96, 6.18, 4.06], [1.5, 10.12, 10.69], [10.62, 3.89, 2.73], [5.59, 9.39, 7.06], [9.81, 10.81, 5.46], [6.63, 0.78, 8.53], [9.59, 8.2, 4.16]], "Y": [[8.03, 4.76, 1.36], [8.59, 4.82, 4.96], [4.47, 0.06, 2.04], [3.01, 6.02, 7.53], [0.76, 4.51, 10.21], [0.2, 7.24, 1.55], [2.32, 0.19, 5.04], [8.93, 9.19, 8.03], [0.0, 0.12, 2.11], [0.74, 1.08, 8.28], [7.37, 1.53, 3.06], [7.63, 9.24, 1.39], [3.92, 2.91, 10.22], [4.78, 3.17, 4.69]]}}, "density": {"method": "The volume that VASP's r²SCAN+rVV10 gave after the learned potential's quench.", "known_error": "It was 4% from the measured density (root mean square) in 45 oxide glasses and dense films.", "g_per_cm3": 3.71}, "thermal_conductivity": {"method": "Calculated by the harmonic theory of Allen and Feldman, in r²SCAN+rVV10 without spin, by our plane-wave PAW DFT code. That relaxed the cell's atoms again at its volume, to 0.003 eV/Å, and found its force constants by perturbation theory, at 500 eV and Γ. They were interpolated to 4×4×4 wavevectors, with the long-ranged forces of the Born charges. A mode's diffusivity sums its couplings to the others by the heat flux, and we gave that sum's delta function a Gaussian's standard deviation of 1.3 meV, which is four spacings of the lower half of the modes. The modes have Bose–Einstein statistics, and the structure is frozen at every temperature. Anharmonicity, the long free paths of sound waves, any electrons' heat and a film's interfaces are left out.", "known_error": "It usually reads low, and it failed its check on films. For about 55 bulk oxide glasses at room temperature, it gave a median 0.8 of the measured value, and 0.65 to 1.1 for eight in ten. About a quarter of those were measured as diffusivities, which we multiplied by our own heat capacities. For 19 oxide and nitride films the median was 0.8 too, but that range was 0.5 to 1.6, and it predicted the changes between one laboratory's films no better than assuming none. In–Zn and In–Ga–Zn oxides read 0.45 to 0.75, and no oxide of Hf or Zr could be checked. Other temperatures are nearly unchecked, and the cold values can be much lower still, as Si₃N₄'s was at 100 K.", "at_300_k_w_per_m_k": 0.775, "along_x_y_and_z_at_300_k_w_per_m_k": [0.718, 0.805, 0.803], "by_temperature_w_per_m_k": {"100 K": 0.414, "150 K": 0.56, "200 K": 0.657, "250 K": 0.725, "300 K": 0.775, "400 K": 0.842, "500 K": 0.883, "600 K": 0.909}}, "dielectric_response": {"method": "Perturbation theory in r²SCAN+rVV10 by our DFT code, on a shifted 2×2×2 mesh, with the ions' part from the harmonic modes at Γ. One soft mode can dominate that part in a cell.", "known_error": "These weren't themselves checked against measurements. In 356 oxide cells both constants were a median 2% above those of a method in VASP, whose static constant erred by about 25% against measured oxides. That one was 1.6 to 1.8 times too high for five of nine films with much La or Zr, and only 0.4 to 0.6 of the four highest measured constants, those of Nb₂O₅, SrTa₂O₆, LaLuO₃ and a bismuth borate.", "electronic_dielectric_constant": 2.97, "static_dielectric_constant": 9.48, "mean_born_charges_e": {"Al": 2.72, "O": -1.9, "Si": 3.24, "Y": 3.66}}, "run_times": ["r²SCAN+rVV10 relaxation, perturbation theory with a field and Allen–Feldman sums in our DFT code (102 atoms): 424 s on 16 vCPUs (AMD EPYC)."]}